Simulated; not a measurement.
{"material": "PdPb₂ on SiGe(001)", "family": "metallic compounds on silicon and germanium", "design": {"semiconductor": "SiGe", "face": "(001)", "contact": "PdPb2"}, "name": "PdPb₂ on SiGe(001)", "semiconductor": "SiGe", "semiconductor_face": "(001)", "contact": "PdPb2", "contact_structure": "relaxed from COD 1524520", "contact_space_group": "I4/mcm", "spin": "none, so any magnetic order is left out", "terminating_element": null, "segregated_element": null, "method": "Periodic cells of alternating semiconductor and contact, each with two interfaces and its own orientation of the contact, which takes the strain. The learned potential PET-MAD chose each cell's endings and arrangement. Our DFT code then relaxed all but the semiconductor's middle in r²SCAN (PAW, 480 eV). A barrier joins r²SCAN's Fermi level to the bulk's HSE06 band edges through the electrostatic potential in that middle, with spin–orbit coupling in the valence edge. It and the interface energy are means of the cell's two interfaces. The interface energy is against the bulk semiconductor and the strained contact, whose strain energy is the learned potential's, at the chemical potentials given, which are in the middle of any range that is left free, and against the pure element for any added atoms. That with no reservoir has each cell at the potentials that favour it least, of those that the two crystals allow. A relaxation has settled once its forces are under 0.12 eV/Å and the next step promises under 0.03 eV, or once they are under 0.35 eV/Å and two steps have gained under 0.03 eV.", "check_against_measurements": {"summary": "This method failed its comparison with measurements on such contacts. Against published barriers of 12 compound contacts on Si and Ge, half of them sputtered nitrides and most with one reading, it was 0.30 eV off (root mean square). The difference between two contacts was 0.36 eV off, which is worse than the 0.26 eV of predicting none, and had the right sign in only 7 of 18 pairs that differ by 0.2 eV or more. Three of the nitrides, including the worst miss, had an amorphous layer at the interface, which the calculation lacks, but it fails without them too. SiGe and interface energies are unchecked. So these values are this method's, and aren't known to be a real contact's.", "properties": {}}, "notes": ["every interface is clean and at 0 K; the search lets the outer 3 to 4 Å of each crystal mix, which for a reactive metal can take up most or all of the contact, as that may be only 11 Å thick", "the search is short and can miss the lowest arrangement, and the barriers have no image lowering or band bending", "the k-mesh is shifted to leave out the zone's centre, so states at a band's very edge aren't sampled; a negative barrier means that the Fermi level lies in the band, and its size is rough", "VASP supplied the band edges' small steps from the k-mesh to the true extrema, and the spin–orbit shift", "SiGe is an ordered crystal, which stands for the alloy with equal parts"], "electron_barrier_eV": 0.76, "hole_barrier_eV": 0.27, "hse06_band_gap_eV": 1.03, "interface_energy_J_per_m2": 0.54, "interface_energy_with_no_reservoir_J_per_m2": 0.72, "values_are": "means over the cells", "cells_without_a_result": 0, "barrier_standard_error_eV": 0.08, "barrier_standard_error_is": "from the 0.14 eV by which such a contact's cells usually scatter", "chemical_potentials_against_the_elements_eV": {"Si": 0.01, "Ge": 0.01, "Pd": -0.34, "Pb": -0.16}, "cells": [{"contact_face": "(101)", "contact_strains_percent": [2.6, -5.0], "area_angstrom2": 92.2, "formula": "Ge60Pb41Pd23Si54", "electron_barrier_eV": 0.81, "hole_barrier_eV": 0.23, "interface_energy_J_per_m2": 0.64, "k_mesh": [6, 2, 1], "largest_force_eV_per_angstrom": 0.075, "relaxation_settled": true, "thickest_mixed_layer_angstrom": 0.0, "contact_atoms": 64, "contact_atoms_over_3.6_angstrom_from_the_semiconductors": 45, "structure_from_the_learned_potential": {"lattice_angstrom": [[3.921, 3.921, 0.0], [-11.762, 11.762, 0.0], [-2.372, 3.466, 43.124]], "species": ["Pb", "Pb", "Pb", "Pd", "Pd", "Pd", "Pb", "Pb", "Pb", "Pb", "Pb", "Pb", "Pd", "Pd", "Pd", "Pb", "Pb", "Pb", "Pd", "Ge", "Ge", "Ge", "Ge", "Ge", "Ge", "Si", "Si", "Si", "Si", "Si", "Si", "Ge", "Ge", "Ge", "Ge", "Ge", "Ge", "Si", "Si", "Si", "Si", "Si", "Si", "Ge", "Ge", "Ge", "Ge", "Ge", "Ge", "Si", "Si", "Si", "Si", "Si", "Si", "Ge", "Ge", "Ge", "Ge", "Ge", "Ge", "Si", "Si", "Si", "Si", "Si", "Si", "Ge", "Ge", "Ge", "Ge", "Ge", "Ge", "Si", "Si", "Si", "Si", "Si", "Si", "Ge", "Ge", "Ge", "Ge", "Ge", "Ge", "Si", "Si", "Si", "Si", "Si", "Si", "Ge", "Ge", "Ge", "Ge", "Ge", "Ge", "Si", "Si", "Si", "Si", "Si", "Si", "Ge", "Ge", "Ge", "Ge", "Ge", "Ge", "Si", "Si", "Si", "Si", "Si", "Si", "Ge", "Ge", "Ge", "Ge", "Ge", "Ge", "Si", "Si", "Si", "Si", "Si", "Si", "Ge", "Ge", "Ge", "Ge", "Ge", "Ge", "Pd", "Pb", "Pb", "Pb", "Pd", "Pd", "Pd", "Pb", "Pb", "Pb", "Pb", "Pb", "Pd", "Pd", "Pd", "Pb", "Pb", "Pb", "Pb", "Pb", "Pb", "Pd", "Pd", "Pd", "Pb", "Pb", "Pb", "Pb", "Pb", "Pb", "Pd", "Pd", "Pd", "Pb", "Pb", "Pb", "Pb", "Pb", "Pb", "Pd", "Pd", "Pd", "Pb", "Pb", "Pb"], "cartesian_positions_angstrom": [[-2.517, 5.95, -18.366], [2.462, 3.119, -18.268], [-8.043, 8.328, -18.081], [0.009, 7.338, -17.948], [-5.666, 9.871, -17.775], [-10.791, 12.461, -17.748], [-2.016, 9.458, -17.615], [-7.916, 11.741, -17.489], [-1.12, 2.705, -17.475], [0.154, 5.187, -15.993], [-4.433, 8.192, -15.848], [-6.742, 14.288, -15.789], [-5.517, 11.814, -15.603], [2.764, 4.27, -15.612], [-1.784, 7.138, -15.608], [-3.226, 4.735, -15.244], [1.354, 1.786, -14.984], [-7.122, 9.603, -14.927], [-1.97, 9.792, -14.802], [2.057, 4.642, -13.231], [-5.866, 12.376, -13.19], [-1.967, 7.928, -13.229], [-5.909, 7.604, -13.132], [-9.787, 11.193, -13.101], [-1.975, 3.311, -13.109], [0.054, 3.953, -11.927], [-7.812, 11.795, -11.839], [0.015, 0.036, -11.817], [-3.923, 7.84, -11.823], [-3.953, 11.821, -11.793], [-0.015, 7.775, -11.791], [0.096, 2.01, -10.449], [-7.921, 13.751, -10.422], [-3.954, 9.816, -10.432], [-3.9, 5.861, -10.435], [-7.771, 9.848, -10.393], [-0.064, 5.836, -10.407], [-1.941, 1.967, -9.097], [-9.809, 9.828, -9.08], [-1.965, 9.801, -9.06], [-1.983, 5.858, -8.995], [-5.861, 9.808, -8.979], [1.96, 1.979, -8.968], [-5.873, 11.796, -7.642], [-1.967, 7.845, -7.642], [1.973, 3.96, -7.634], [-1.968, 3.892, -7.635], [-5.877, 7.825, -7.63], [-9.806, 11.754, -7.629], [-7.841, 7.845, -6.242], [-7.837, 11.763, -6.247], [-0.007, 7.838, -6.245], [-3.92, 7.84, -6.241], [0.001, 0.003, -6.236], [0.001, 3.925, -6.249], [-7.841, 9.802, -4.852], [-7.841, 13.722, -4.852], [-3.921, 5.881, -4.852], [-3.921, 9.802, -4.852], [0.0, 1.96, -4.852], [0.0, 5.881, -4.852], [-5.881, 5.881, -3.465], [-5.881, 9.802, -3.465], [1.96, 5.881, -3.465], [-1.96, 5.881, -3.465], [-9.802, 9.802, -3.465], [1.96, 1.96, -3.465], [-5.881, 7.841, -2.079], [-5.881, 11.762, -2.079], [-1.96, 3.921, -2.079], [-1.96, 7.841, -2.079], [-9.802, 11.762, -2.079], [1.96, 3.921, -2.079], [0.0, 7.841, -0.693], [-3.921, 7.841, -0.693], [0.0, 0.0, -0.693], [0.0, 3.921, -0.693], [-3.921, 11.762, -0.693], [-7.841, 11.762, -0.693], [-3.921, 5.881, 0.693], [-3.921, 9.802, 0.693], [0.0, 1.96, 0.693], [0.0, 5.881, 0.693], [-7.841, 9.802, 0.693], [-7.841, 13.722, 0.693], [1.96, 5.881, 2.079], [-1.96, 5.881, 2.079], [-9.802, 9.802, 2.079], [1.96, 1.96, 2.079], [-5.881, 5.881, 2.079], [-5.881, 9.802, 2.079], [-1.96, 3.921, 3.465], [-1.96, 7.841, 3.465], [-9.802, 11.762, 3.465], [1.96, 3.921, 3.465], [-5.881, 7.841, 3.465], [-5.881, 11.762, 3.465], [0.0, 0.0, 4.852], [0.0, 3.921, 4.852], [-3.921, 11.762, 4.852], [-7.841, 11.762, 4.852], [0.0, 7.841, 4.852], [-3.921, 7.841, 4.852], [-0.045, 1.964, 6.252], [0.014, 5.874, 6.262], [-7.862, 9.801, 6.234], [-7.818, 13.726, 6.239], [-3.937, 5.875, 6.244], [-3.876, 9.802, 6.232], [-5.862, 9.79, 7.544], [1.951, 1.981, 7.567], [-1.976, 5.849, 7.613], [-9.797, 9.824, 7.679], [-1.947, 9.788, 7.691], [1.943, 5.872, 7.73], [-5.865, 11.686, 8.96], [-5.829, 7.91, 9.006], [-9.8, 11.866, 9.014], [-1.98, 7.758, 9.036], [1.955, 3.832, 9.069], [-2.014, 3.968, 9.1], [-7.809, 7.846, 10.341], [-7.81, 11.756, 10.369], [-11.739, 11.739, 10.456], [-0.016, 3.938, 10.477], [-3.91, 7.817, 10.48], [-0.095, 7.806, 10.524], [-8.359, 9.792, 11.644], [-6.992, 13.616, 11.69], [-3.4, 9.846, 11.71], [-0.72, 2.01, 11.738], [-4.465, 5.888, 11.862], [0.224, 5.836, 11.952], [-11.564, 11.834, 12.919], [-2.182, 4.776, 13.368], [1.727, 2.516, 13.568], [-5.211, 11.133, 13.619], [-5.988, 6.424, 13.782], [1.865, 5.904, 13.826], [-7.315, 13.271, 14.162], [-8.799, 10.894, 14.288], [-3.508, 7.979, 14.351], [-6.521, 8.884, 15.638], [-0.674, 6.43, 15.617], [-0.041, 0.058, 15.775], [-3.908, 10.342, 16.104], [-2.319, 4.01, 16.116], [-9.15, 13.128, 16.341], [0.404, 3.299, 16.396], [-4.878, 5.738, 16.396], [-6.222, 12.391, 16.632], [1.74, 5.683, 18.035], [-8.801, 10.88, 18.117], [-3.563, 8.192, 17.99], [0.708, 1.132, 18.476], [-5.821, 10.168, 18.365], [-0.532, 7.607, 18.364], [-8.527, 14.303, 18.911], [-7.229, 7.717, 18.771], [-1.958, 5.165, 18.746], [0.142, 3.304, 20.326], [-6.331, 12.422, 20.336], [-5.043, 5.88, 20.249], [2.686, 4.732, 20.734], [-7.767, 9.974, 20.716], [-2.53, 7.318, 20.652], [-10.061, 11.913, 21.12], [-4.804, 9.288, 21.007], [0.389, 6.667, 21.041], [-8.758, 14.323, 22.662], [-7.367, 7.784, 22.531], [-2.226, 5.133, 22.618], [-9.674, 9.794, 23.054], [-4.424, 7.106, 22.926], [0.694, 4.468, 22.968], [-7.18, 11.302, 23.428], [-1.917, 8.534, 23.321], [-0.72, 1.971, 23.421]]}, "structure_relaxed_in_r2scan": {"lattice_angstrom": [[3.921, 3.921, 0.0], [-11.762, 11.762, 0.0], [-2.344, 3.456, 43.176]], "species": ["Pb", "Pb", "Pb", "Pd", "Pd", "Pd", "Pb", "Pb", "Pb", "Pb", "Pb", "Pb", "Pd", "Pd", "Pd", "Pb", "Pb", "Pb", "Pd", "Ge", "Ge", "Ge", "Ge", "Ge", "Ge", "Si", "Si", "Si", "Si", "Si", "Si", "Ge", "Ge", "Ge", "Ge", "Ge", "Ge", "Si", "Si", "Si", "Si", "Si", "Si", "Ge", "Ge", "Ge", "Ge", "Ge", "Ge", "Si", "Si", "Si", "Si", "Si", "Si", "Ge", "Ge", "Ge", "Ge", "Ge", "Ge", "Si", "Si", "Si", "Si", "Si", "Si", "Ge", "Ge", "Ge", "Ge", "Ge", "Ge", "Si", "Si", "Si", "Si", "Si", "Si", "Ge", "Ge", "Ge", "Ge", "Ge", "Ge", "Si", "Si", "Si", "Si", "Si", "Si", "Ge", "Ge", "Ge", "Ge", "Ge", "Ge", "Si", "Si", "Si", "Si", "Si", "Si", "Ge", "Ge", "Ge", "Ge", "Ge", "Ge", "Si", "Si", "Si", "Si", "Si", "Si", "Ge", "Ge", "Ge", "Ge", "Ge", "Ge", "Si", "Si", "Si", "Si", "Si", "Si", "Ge", "Ge", "Ge", "Ge", "Ge", "Ge", "Pd", "Pb", "Pb", "Pb", "Pd", "Pd", "Pd", "Pb", "Pb", "Pb", "Pb", "Pb", "Pd", "Pd", "Pd", "Pb", "Pb", "Pb", "Pb", "Pb", "Pb", "Pd", "Pd", "Pd", "Pb", "Pb", "Pb", "Pb", "Pb", "Pb", "Pd", "Pd", "Pd", "Pb", "Pb", "Pb", "Pb", "Pb", "Pb", "Pd", "Pd", "Pd", "Pb", "Pb", "Pb"], "cartesian_positions_angstrom": [[-2.508, 5.944, -18.382], [2.445, 3.123, -18.262], [-8.039, 8.169, -18.012], [0.025, 7.303, -17.969], [-5.851, 9.913, -17.751], [-10.899, 12.516, -17.738], [-1.891, 9.428, -17.616], [-8.053, 11.798, -17.525], [-1.148, 2.779, -17.514], [0.189, 5.228, -15.929], [-4.452, 8.245, -15.906], [-6.687, 14.162, -15.808], [-5.353, 11.614, -15.397], [2.714, 4.046, -15.518], [-1.778, 7.147, -15.554], [-3.264, 4.779, -15.176], [1.136, 1.697, -14.928], [-7.17, 9.594, -14.921], [-2.121, 9.85, -14.792], [2.074, 4.594, -13.161], [-5.863, 12.374, -13.091], [-1.946, 8.005, -13.201], [-5.917, 7.605, -13.092], [-9.789, 11.133, -13.052], [-1.958, 3.266, -13.115], [0.054, 3.93, -11.905], [-7.825, 11.782, -11.796], [0.033, 0.007, -11.75], [-3.915, 7.852, -11.815], [-3.935, 11.839, -11.723], [0.022, 7.799, -11.78], [0.096, 1.999, -10.418], [-7.921, 13.728, -10.375], [-3.943, 9.813, -10.406], [-3.883, 5.876, -10.422], [-7.763, 9.856, -10.339], [-0.059, 5.838, -10.411], [-1.946, 1.965, -9.088], [-9.806, 9.822, -9.046], [-1.948, 9.805, -9.054], [-1.969, 5.863, -8.986], [-5.845, 9.814, -8.949], [1.957, 1.977, -8.937], [-5.864, 11.797, -7.618], [-1.956, 7.85, -7.641], [1.968, 3.963, -7.624], [-1.967, 3.894, -7.635], [-5.868, 7.824, -7.622], [-9.812, 11.753, -7.611], [-7.83, 7.846, -6.234], [-7.837, 11.763, -6.242], [-0.001, 7.837, -6.242], [-3.91, 7.84, -6.239], [-0.003, 0.003, -6.228], [-0.002, 3.925, -6.246], [-7.841, 9.802, -4.852], [-7.841, 13.722, -4.852], [-3.921, 5.881, -4.852], [-3.921, 9.802, -4.852], [0.0, 1.96, -4.852], [0.0, 5.881, -4.852], [-5.881, 5.881, -3.465], [-5.881, 9.802, -3.465], [1.96, 5.881, -3.465], [-1.96, 5.881, -3.465], [-9.802, 9.802, -3.465], [1.96, 1.96, -3.465], [-5.881, 7.841, -2.079], [-5.881, 11.762, -2.079], [-1.96, 3.921, -2.079], [-1.96, 7.841, -2.079], [-9.802, 11.762, -2.079], [1.96, 3.921, -2.079], [0.0, 7.841, -0.693], [-3.921, 7.841, -0.693], [0.0, 0.0, -0.693], [0.0, 3.921, -0.693], [-3.921, 11.762, -0.693], [-7.841, 11.762, -0.693], [-3.921, 5.881, 0.693], [-3.921, 9.802, 0.693], [0.0, 1.96, 0.693], [0.0, 5.881, 0.693], [-7.841, 9.802, 0.693], [-7.841, 13.722, 0.693], [1.96, 5.881, 2.079], [-1.96, 5.881, 2.079], [-9.802, 9.802, 2.079], [1.96, 1.96, 2.079], [-5.881, 5.881, 2.079], [-5.881, 9.802, 2.079], [-1.96, 3.921, 3.465], [-1.96, 7.841, 3.465], [-9.802, 11.762, 3.465], [1.96, 3.921, 3.465], [-5.881, 7.841, 3.465], [-5.881, 11.762, 3.465], [0.0, 0.0, 4.852], [0.0, 3.921, 4.852], [-3.921, 11.762, 4.852], [-7.841, 11.762, 4.852], [0.0, 7.841, 4.852], [-3.921, 7.841, 4.852], [-0.037, 1.962, 6.251], [0.029, 5.871, 6.246], [-7.869, 9.804, 6.231], [-7.814, 13.724, 6.242], [-3.946, 5.876, 6.23], [-3.881, 9.803, 6.228], [-5.868, 9.806, 7.533], [1.957, 1.962, 7.567], [-1.967, 5.852, 7.557], [-9.795, 9.816, 7.684], [-1.95, 9.798, 7.678], [1.95, 5.865, 7.72], [-5.86, 11.689, 8.977], [-5.838, 7.927, 8.986], [-9.796, 11.85, 9.023], [-1.967, 7.747, 8.976], [1.96, 3.822, 9.057], [-2.005, 3.985, 9.046], [-7.8, 7.844, 10.351], [-7.808, 11.748, 10.385], [-11.74, 11.714, 10.457], [-0.026, 3.92, 10.439], [-3.886, 7.83, 10.41], [-0.074, 7.81, 10.446], [-8.407, 9.789, 11.646], [-7.033, 13.619, 11.732], [-3.244, 9.808, 11.64], [-0.828, 1.999, 11.654], [-4.54, 5.905, 11.713], [0.357, 5.854, 11.848], [-11.503, 11.966, 12.93], [-2.174, 4.761, 13.262], [1.699, 2.656, 13.512], [-5.172, 11.089, 13.512], [-5.828, 6.508, 13.784], [1.847, 5.906, 13.861], [-7.429, 13.337, 14.194], [-8.826, 10.895, 14.291], [-3.408, 8.047, 14.26], [-6.529, 8.923, 15.66], [-0.621, 6.492, 15.509], [-0.042, 0.066, 15.791], [-3.899, 10.352, 16.046], [-2.343, 4.206, 16.026], [-9.236, 13.235, 16.366], [0.303, 3.292, 16.483], [-4.88, 5.739, 16.436], [-6.198, 12.337, 16.576], [1.692, 5.651, 18.068], [-8.843, 10.887, 18.049], [-3.581, 8.199, 17.976], [0.665, 1.086, 18.524], [-5.807, 10.17, 18.418], [-0.395, 7.612, 18.424], [-8.582, 14.278, 18.973], [-7.228, 7.739, 18.754], [-1.904, 5.223, 18.728], [0.069, 3.32, 20.344], [-6.404, 12.415, 20.329], [-5.054, 5.94, 20.204], [2.633, 4.75, 20.76], [-7.876, 10.004, 20.668], [-2.524, 7.403, 20.635], [-10.103, 11.852, 21.189], [-4.799, 9.32, 21.022], [0.43, 6.681, 21.097], [-8.859, 14.311, 22.68], [-7.339, 7.798, 22.533], [-2.216, 5.164, 22.607], [-9.536, 9.76, 23.14], [-4.391, 7.098, 22.884], [0.634, 4.474, 22.996], [-7.131, 11.349, 23.482], [-1.859, 8.528, 23.349], [-0.667, 1.898, 23.506]]}}, {"contact_face": "(110)", "contact_strains_percent": [-5.7, -6.1], "area_angstrom2": 76.9, "formula": "Ge43Pb36Pd27Si44", "electron_barrier_eV": 0.7, "hole_barrier_eV": 0.33, "interface_energy_J_per_m2": 0.33, "rough_electron_barriers_at_the_semiconductors_upper_and_lower_faces_from_the_field_in_its_middle_eV": [0.76, 0.64], "k_mesh": [6, 2, 1], "largest_force_eV_per_angstrom": 0.067, "relaxation_settled": true, "thickest_mixed_layer_angstrom": 1.5, "contact_atoms": 63, "contact_atoms_over_3.6_angstrom_from_the_semiconductors": 42, "structure_from_the_learned_potential": {"lattice_angstrom": [[3.921, 3.921, 0.0], [-11.762, 7.841, 0.0], [0.236, 0.091, 42.315]], "species": ["Pb", "Pb", "Pb", "Pb", "Pb", "Pb", "Pb", "Pb", "Pd", "Pb", "Pd", "Pd", "Pd", "Pd", "Pd", "Si", "Si", "Pd", "Si", "Si", "Pd", "Ge", "Ge", "Ge", "Ge", "Ge", "Si", "Si", "Si", "Si", "Si", "Ge", "Ge", "Ge", "Ge", "Ge", "Si", "Si", "Si", "Si", "Si", "Ge", "Ge", "Ge", "Ge", "Ge", "Si", "Si", "Si", "Si", "Si", "Ge", "Ge", "Ge", "Ge", "Ge", "Si", "Si", "Si", "Si", "Si", "Ge", "Ge", "Ge", "Ge", "Ge", "Si", "Si", "Si", "Si", "Si", "Ge", "Ge", "Ge", "Ge", "Ge", "Si", "Si", "Si", "Si", "Si", "Ge", "Ge", "Ge", "Ge", "Ge", "Si", "Si", "Si", "Si", "Si", "Ge", "Ge", "Ge", "Ge", "Ge", "Si", "Si", "Si", "Si", "Si", "Ge", "Ge", "Pd", "Pd", "Pd", "Pd", "Pd", "Ge", "Pb", "Pb", "Pd", "Pd", "Pb", "Pb", "Pb", "Pb", "Pb", "Pb", "Pb", "Pb", "Pb", "Pb", "Pd", "Pd", "Pd", "Pd", "Pd", "Pd", "Pb", "Pb", "Pb", "Pb", "Pb", "Pb", "Pb", "Pb", "Pb", "Pb", "Pb", "Pb", "Pd", "Pd", "Pd", "Pd", "Pd", "Pd", "Pb", "Pb", "Pb"], "cartesian_positions_angstrom": [[2.293, 4.678, -16.296], [-3.808, 2.952, -16.109], [-7.852, 7.311, -15.956], [-4.498, 7.86, -15.882], [-10.24, 9.426, -15.824], [-2.469, 5.575, -14.628], [-7.112, 10.308, -14.226], [-5.659, 4.97, -13.734], [2.187, 3.55, -13.678], [-1.159, 2.678, -13.573], [-6.212, 7.766, -13.488], [-8.362, 5.998, -13.424], [0.011, 5.34, -13.186], [-10.462, 8.765, -12.74], [-3.52, 3.986, -12.173], [-4.186, 7.86, -12.13], [-8.232, 7.957, -12.029], [-2.217, 6.606, -11.982], [3.401, 3.81, -11.584], [0.955, 3.827, -11.605], [-6.107, 7.78, -10.684], [0.114, 5.996, -10.61], [-8.004, 5.867, -10.551], [-3.969, 5.635, -10.468], [0.089, 1.937, -10.361], [-7.93, 9.724, -10.292], [-1.904, 5.9, -9.186], [-5.97, 5.844, -9.118], [-1.944, 2.05, -9.075], [-5.918, 9.798, -8.996], [-9.822, 9.732, -8.882], [-1.956, 7.806, -7.694], [1.953, 3.971, -7.656], [-1.937, 3.987, -7.669], [-5.876, 7.794, -7.637], [-9.819, 7.797, -7.526], [-0.041, -0.001, -6.219], [-3.904, 7.829, -6.263], [-7.82, 7.829, -6.224], [0.003, 3.936, -6.252], [-3.915, 3.934, -6.277], [0.0, 1.96, -4.852], [-7.841, 5.881, -4.852], [-7.841, 9.802, -4.852], [0.0, 5.881, -4.852], [-3.921, 5.881, -4.852], [-5.881, 9.802, -3.465], [-1.96, 5.881, -3.465], [-5.881, 5.881, -3.465], [1.96, 1.96, -3.465], [-1.96, 1.96, -3.465], [-9.802, 7.841, -2.079], [-5.881, 3.921, -2.079], [-5.881, 7.841, -2.079], [1.96, 3.921, -2.079], [-1.96, 3.921, -2.079], [-3.921, 7.841, -0.693], [0.0, 3.921, -0.693], [-3.921, 3.921, -0.693], [-7.841, 7.841, -0.693], [0.0, 0.0, -0.693], [-7.841, 5.881, 0.693], [0.0, 5.881, 0.693], [-3.921, 5.881, 0.693], [-7.841, 9.802, 0.693], [0.0, 1.96, 0.693], [-1.96, 5.881, 2.079], [1.96, 1.96, 2.079], [-1.96, 1.96, 2.079], [-5.881, 5.881, 2.079], [-5.881, 9.802, 2.079], [-5.881, 3.921, 3.465], [1.96, 3.921, 3.465], [-1.96, 3.921, 3.465], [-5.881, 7.841, 3.465], [-9.802, 7.841, 3.465], [0.0, 3.921, 4.852], [-7.841, 7.841, 4.852], [0.0, 0.0, 4.852], [-3.921, 3.921, 4.852], [-3.921, 7.841, 4.852], [-0.047, 5.891, 6.243], [-7.836, 9.79, 6.231], [0.011, 1.956, 6.227], [-3.914, 5.884, 6.27], [-7.815, 5.877, 6.258], [-1.978, 1.969, 7.56], [-9.792, 9.789, 7.627], [-5.878, 9.719, 7.616], [-5.86, 5.891, 7.692], [-1.975, 5.921, 7.713], [-9.845, 7.768, 8.936], [1.952, 3.96, 8.957], [-1.934, 3.869, 8.989], [-5.908, 3.978, 9.149], [-5.855, 7.828, 9.112], [-0.022, 0.081, 10.344], [-7.949, 7.572, 10.396], [-3.866, 3.859, 10.473], [0.043, 3.881, 10.447], [-3.922, 8.003, 10.713], [-8.543, 9.784, 11.454], [-2.91, 5.836, 11.636], [0.583, 1.855, 11.776], [-0.334, 5.84, 11.83], [-1.824, 3.426, 11.924], [-6.215, 8.435, 11.745], [-7.795, 6.008, 12.13], [2.104, 4.979, 12.515], [-10.291, 7.246, 13.18], [-5.324, 4.707, 13.266], [-4.088, 7.318, 13.245], [2.499, 2.819, 13.702], [-0.219, 3.731, 14.184], [-7.007, 7.958, 14.342], [-2.695, 6.156, 15.614], [-4.268, 9.141, 15.519], [-1.095, 0.699, 15.908], [-3.416, 2.985, 15.707], [-9.634, 9.154, 16.102], [-0.292, 3.817, 17.441], [-6.76, 10.144, 17.463], [-5.525, 5.395, 17.309], [-0.985, 6.54, 18.181], [0.366, 1.14, 18.493], [-6.152, 7.74, 18.864], [-2.917, 4.521, 18.355], [2.307, 3.133, 18.46], [-8.097, 5.785, 18.563], [-3.485, 7.136, 19.325], [-2.3, 1.872, 19.308], [-8.812, 8.354, 19.486], [-1.359, 4.936, 20.935], [-7.946, 11.395, 21.072], [-6.601, 6.193, 21.237], [-4.449, 4.081, 20.891], [0.739, 2.711, 21.082], [-5.722, 9.305, 21.231], [-2.271, 1.841, 22.64], [-8.813, 8.362, 22.845], [-3.533, 7.15, 22.78], [-2.908, 4.487, 23.378], [2.273, 3.161, 23.661], [-8.098, 5.772, 24.012], [-0.934, 6.471, 23.508], [0.315, 1.235, 23.725], [-6.158, 7.763, 23.752], [-5.392, 5.149, 24.72], [-0.483, 3.933, 24.734], [-6.866, 10.362, 24.78]]}, "structure_relaxed_in_r2scan": {"lattice_angstrom": [[3.921, 3.921, 0.0], [-11.762, 7.841, 0.0], [0.23, 0.119, 42.352]], "species": ["Pb", "Pb", "Pb", "Pb", "Pb", "Pb", "Pb", "Pb", "Pd", "Pb", "Pd", "Pd", "Pd", "Pd", "Pd", "Si", "Si", "Pd", "Si", "Si", "Pd", "Ge", "Ge", "Ge", "Ge", "Ge", "Si", "Si", "Si", "Si", "Si", "Ge", "Ge", "Ge", "Ge", "Ge", "Si", "Si", "Si", "Si", "Si", "Ge", "Ge", "Ge", "Ge", "Ge", "Si", "Si", "Si", "Si", "Si", "Ge", "Ge", "Ge", "Ge", "Ge", "Si", "Si", "Si", "Si", "Si", "Ge", "Ge", "Ge", "Ge", "Ge", "Si", "Si", "Si", "Si", "Si", "Ge", "Ge", "Ge", "Ge", "Ge", "Si", "Si", "Si", "Si", "Si", "Ge", "Ge", "Ge", "Ge", "Ge", "Si", "Si", "Si", "Si", "Si", "Ge", "Ge", "Ge", "Ge", "Ge", "Si", "Si", "Si", "Si", "Si", "Ge", "Ge", "Pd", "Pd", "Pd", "Pd", "Pd", "Ge", "Pb", "Pb", "Pd", "Pd", "Pb", "Pb", "Pb", "Pb", "Pb", "Pb", "Pb", "Pb", "Pb", "Pb", "Pd", "Pd", "Pd", "Pd", "Pd", "Pd", "Pb", "Pb", "Pb", "Pb", "Pb", "Pb", "Pb", "Pb", "Pb", "Pb", "Pb", "Pb", "Pd", "Pd", "Pd", "Pd", "Pd", "Pd", "Pb", "Pb", "Pb"], "cartesian_positions_angstrom": [[2.304, 4.644, -16.31], [-3.828, 2.885, -16.071], [-7.821, 7.247, -15.995], [-4.481, 7.826, -15.868], [-10.247, 9.408, -15.852], [-2.495, 5.566, -14.625], [-7.167, 10.254, -14.263], [-5.682, 4.999, -13.743], [2.172, 3.555, -13.645], [-1.166, 2.69, -13.579], [-6.217, 7.753, -13.482], [-8.43, 6.045, -13.39], [-0.024, 5.319, -13.169], [-10.373, 8.656, -12.884], [-3.564, 3.974, -12.165], [-4.223, 7.895, -12.128], [-8.228, 7.964, -12.008], [-2.274, 6.623, -12.013], [3.449, 3.876, -11.598], [0.971, 3.862, -11.576], [-6.13, 7.759, -10.665], [0.101, 6.0, -10.575], [-7.998, 5.855, -10.512], [-3.928, 5.608, -10.439], [0.052, 1.976, -10.363], [-7.928, 9.762, -10.312], [-1.896, 5.883, -9.134], [-5.944, 5.844, -9.102], [-1.95, 2.065, -9.039], [-5.928, 9.808, -8.973], [-9.83, 9.744, -8.899], [-1.958, 7.81, -7.682], [1.957, 3.968, -7.664], [-1.936, 3.978, -7.63], [-5.875, 7.807, -7.625], [-9.817, 7.812, -7.533], [-0.037, 0.001, -6.221], [-3.904, 7.829, -6.254], [-7.829, 7.83, -6.22], [0.016, 3.934, -6.243], [-3.918, 3.937, -6.264], [0.0, 1.96, -4.852], [-7.841, 5.881, -4.852], [-7.841, 9.802, -4.852], [0.0, 5.881, -4.852], [-3.921, 5.881, -4.852], [-5.881, 9.802, -3.465], [-1.96, 5.881, -3.465], [-5.881, 5.881, -3.465], [1.96, 1.96, -3.465], [-1.96, 1.96, -3.465], [-9.802, 7.841, -2.079], [-5.881, 3.921, -2.079], [-5.881, 7.841, -2.079], [1.96, 3.921, -2.079], [-1.96, 3.921, -2.079], [-3.921, 7.841, -0.693], [0.0, 3.921, -0.693], [-3.921, 3.921, -0.693], [-7.841, 7.841, -0.693], [0.0, 0.0, -0.693], [-7.841, 5.881, 0.693], [0.0, 5.881, 0.693], [-3.921, 5.881, 0.693], [-7.841, 9.802, 0.693], [0.0, 1.96, 0.693], [-1.96, 5.881, 2.079], [1.96, 1.96, 2.079], [-1.96, 1.96, 2.079], [-5.881, 5.881, 2.079], [-5.881, 9.802, 2.079], [-5.881, 3.921, 3.465], [1.96, 3.921, 3.465], [-1.96, 3.921, 3.465], [-5.881, 7.841, 3.465], [-9.802, 7.841, 3.465], [0.0, 3.921, 4.852], [-7.841, 7.841, 4.852], [0.0, 0.0, 4.852], [-3.921, 3.921, 4.852], [-3.921, 7.841, 4.852], [-0.038, 5.891, 6.244], [-7.842, 9.791, 6.223], [0.007, 1.956, 6.225], [-3.908, 5.882, 6.265], [-7.816, 5.879, 6.25], [-1.975, 1.962, 7.572], [-9.793, 9.79, 7.61], [-5.88, 9.736, 7.592], [-5.859, 5.883, 7.669], [-1.97, 5.928, 7.704], [-9.835, 7.781, 8.921], [1.946, 3.94, 8.972], [-1.925, 3.881, 8.989], [-5.904, 3.984, 9.149], [-5.851, 7.835, 9.081], [0.002, 0.043, 10.328], [-7.934, 7.574, 10.358], [-3.861, 3.882, 10.475], [0.04, 3.859, 10.458], [-3.933, 8.034, 10.683], [-8.552, 9.761, 11.454], [-2.879, 5.866, 11.626], [0.543, 1.828, 11.769], [-0.298, 5.842, 11.82], [-1.841, 3.475, 11.987], [-6.217, 8.464, 11.74], [-7.782, 6.034, 12.101], [2.076, 4.981, 12.422], [-10.282, 7.251, 13.189], [-5.322, 4.749, 13.321], [-4.065, 7.359, 13.203], [2.512, 2.852, 13.671], [-0.206, 3.737, 14.206], [-7.017, 7.952, 14.327], [-2.681, 6.155, 15.574], [-4.296, 9.081, 15.554], [-1.093, 0.688, 15.924], [-3.418, 3.008, 15.621], [-9.645, 9.155, 16.069], [-0.296, 3.817, 17.413], [-6.75, 10.156, 17.438], [-5.519, 5.397, 17.26], [-0.998, 6.567, 18.106], [0.342, 1.17, 18.544], [-6.138, 7.754, 18.818], [-2.897, 4.508, 18.351], [2.3, 3.149, 18.463], [-8.074, 5.788, 18.608], [-3.477, 7.119, 19.289], [-2.321, 1.88, 19.291], [-8.816, 8.362, 19.436], [-1.36, 4.951, 20.953], [-7.95, 11.377, 21.067], [-6.575, 6.212, 21.224], [-4.44, 4.074, 20.876], [0.731, 2.705, 21.103], [-5.692, 9.318, 21.225], [-2.268, 1.835, 22.662], [-8.822, 8.34, 22.839], [-3.504, 7.161, 22.787], [-2.898, 4.473, 23.363], [2.264, 3.153, 23.64], [-8.089, 5.745, 24.063], [-0.925, 6.463, 23.574], [0.317, 1.219, 23.754], [-6.173, 7.768, 23.679], [-5.349, 5.183, 24.748], [-0.503, 3.919, 24.801], [-6.862, 10.341, 24.799]]}}, {"contact_face": "(101)", "contact_strains_percent": [3.7, -6.0], "area_angstrom2": 92.2, "formula": "Ge54Pb41Pd25Si48", "electron_barrier_eV": 0.78, "hole_barrier_eV": 0.26, "interface_energy_J_per_m2": 0.65, "k_mesh": [4, 4, 1], "largest_force_eV_per_angstrom": 0.061, "relaxation_settled": true, "thickest_mixed_layer_angstrom": 0.6, "contact_atoms": 66, "contact_atoms_over_3.6_angstrom_from_the_semiconductors": 45, "structure_from_the_learned_potential": {"lattice_angstrom": [[3.921, 7.841, 0.0], [-7.841, 7.841, 0.0], [2.067, -2.119, 40.506]], "species": ["Pb", "Pb", "Pb", "Pd", "Pd", "Pb", "Pb", "Pd", "Pb", "Pb", "Pb", "Pd", "Pd", "Pb", "Pb", "Pb", "Pd", "Pd", "Pd", "Ge", "Ge", "Ge", "Ge", "Ge", "Ge", "Si", "Si", "Si", "Si", "Si", "Si", "Ge", "Ge", "Ge", "Ge", "Ge", "Ge", "Si", "Si", "Si", "Si", "Si", "Si", "Ge", "Ge", "Ge", "Ge", "Ge", "Ge", "Si", "Si", "Si", "Si", "Si", "Si", "Ge", "Ge", "Ge", "Ge", "Ge", "Ge", "Si", "Si", "Si", "Si", "Si", "Si", "Ge", "Ge", "Ge", "Ge", "Ge", "Ge", "Si", "Si", "Si", "Si", "Si", "Si", "Ge", "Ge", "Ge", "Ge", "Ge", "Ge", "Si", "Si", "Si", "Si", "Si", "Si", "Ge", "Ge", "Ge", "Ge", "Ge", "Ge", "Si", "Si", "Si", "Si", "Si", "Si", "Ge", "Ge", "Ge", "Ge", "Ge", "Ge", "Si", "Si", "Si", "Si", "Si", "Si", "Ge", "Ge", "Ge", "Ge", "Ge", "Pd", "Pd", "Ge", "Pd", "Pb", "Pd", "Pb", "Pb", "Pb", "Pb", "Pb", "Pd", "Pd", "Pb", "Pb", "Pb", "Pd", "Pd", "Pb", "Pb", "Pb", "Pb", "Pb", "Pb", "Pd", "Pd", "Pd", "Pb", "Pb", "Pb", "Pb", "Pb", "Pb", "Pd", "Pd", "Pd", "Pb", "Pb", "Pb", "Pb", "Pb", "Pb", "Pd", "Pd", "Pd", "Pb", "Pb", "Pb"], "cartesian_positions_angstrom": [[2.688, 6.713, -15.244], [-2.555, 4.28, -15.176], [-3.589, 9.572, -15.031], [0.441, 4.791, -14.985], [-0.771, 10.125, -14.779], [0.512, 2.002, -14.575], [-1.085, 7.246, -14.467], [-5.538, 7.681, -14.137], [-1.946, 12.67, -14.082], [1.49, 9.205, -13.272], [-5.002, 11.853, -13.001], [1.23, 6.328, -12.775], [-3.659, 3.797, -12.398], [-3.524, 7.735, -12.132], [-0.749, 4.177, -12.271], [-3.68, 15.039, -12.152], [-5.713, 9.416, -11.674], [-0.744, 8.304, -11.821], [1.853, 8.11, -10.62], [-3.892, 5.445, -10.535], [-0.1, 2.023, -10.503], [0.004, 6.273, -10.491], [-3.904, 10.432, -10.294], [-0.007, 10.229, -10.391], [-3.868, 13.009, -10.233], [-1.955, 9.848, -9.043], [-5.932, 9.812, -9.094], [-1.971, 5.894, -9.122], [1.966, 5.878, -9.069], [-1.864, 13.578, -9.04], [-1.986, 2.062, -8.967], [-5.862, 7.802, -7.731], [-1.992, 7.84, -7.697], [1.891, 3.919, -7.629], [1.981, 7.856, -7.641], [-1.932, 11.728, -7.542], [-1.912, 4.018, -7.6], [0.037, -0.002, -6.272], [-0.002, 3.924, -6.201], [-0.019, 7.839, -6.279], [-3.886, 3.924, -6.217], [-3.934, 7.842, -6.273], [-3.95, 11.761, -6.249], [0.0, 1.96, -4.852], [0.0, 5.881, -4.852], [0.0, 9.802, -4.852], [-3.921, 5.881, -4.852], [-3.921, 9.802, -4.852], [-3.921, 13.722, -4.852], [-1.96, 13.722, -3.465], [-5.881, 9.802, -3.465], [1.96, 5.881, -3.465], [1.96, 9.802, -3.465], [-1.96, 5.881, -3.465], [-1.96, 9.802, -3.465], [-5.881, 7.841, -2.079], [1.96, 3.921, -2.079], [1.96, 7.841, -2.079], [-1.96, 3.921, -2.079], [-1.96, 7.841, -2.079], [-1.96, 11.762, -2.079], [-3.921, 3.921, -0.693], [-3.921, 7.841, -0.693], [-3.921, 11.762, -0.693], [0.0, 0.0, -0.693], [0.0, 3.921, -0.693], [0.0, 7.841, -0.693], [-3.921, 5.881, 0.693], [-3.921, 9.802, 0.693], [-3.921, 13.722, 0.693], [0.0, 1.96, 0.693], [0.0, 5.881, 0.693], [0.0, 9.802, 0.693], [1.96, 9.802, 2.079], [-1.96, 5.881, 2.079], [-1.96, 9.802, 2.079], [-5.881, 5.881, 2.079], [-5.881, 9.802, 2.079], [1.96, 5.881, 2.079], [-1.96, 3.921, 3.465], [-1.96, 7.841, 3.465], [-1.96, 11.762, 3.465], [-5.881, 7.841, 3.465], [1.96, 3.921, 3.465], [1.96, 7.841, 3.465], [0.0, 0.0, 4.852], [0.0, 3.921, 4.852], [0.0, 7.841, 4.852], [-3.921, 3.921, 4.852], [-3.921, 7.841, 4.852], [-3.921, 11.762, 4.852], [0.007, 1.954, 6.262], [-0.022, 5.883, 6.248], [0.004, 9.796, 6.23], [-3.918, 5.879, 6.24], [-3.923, 9.806, 6.248], [-3.906, 13.724, 6.241], [-1.947, 9.817, 7.618], [1.958, 5.898, 7.607], [-5.865, 5.887, 7.64], [-1.981, 5.861, 7.665], [1.943, 9.795, 7.641], [-5.871, 9.779, 7.671], [-1.939, 7.865, 8.996], [1.874, 3.953, 8.986], [-1.953, 11.766, 9.013], [2.031, 7.84, 9.031], [-2.063, 3.882, 9.066], [-5.747, 7.808, 9.083], [-3.982, 11.808, 10.298], [0.041, 7.774, 10.413], [-0.088, 3.926, 10.416], [-7.745, 7.867, 10.436], [-0.096, 11.853, 10.576], [-3.771, 7.779, 10.569], [-0.433, 9.729, 11.724], [-4.345, 9.925, 11.722], [-3.867, 13.699, 11.749], [-0.569, 5.867, 11.757], [0.269, 2.017, 11.83], [1.961, 8.619, 11.929], [-3.266, 5.916, 11.938], [-1.62, 13.035, 12.494], [-2.437, 8.564, 12.632], [1.835, 5.277, 13.522], [-5.948, 10.224, 13.635], [1.01, 10.405, 14.038], [-4.699, 7.646, 14.103], [-2.871, 10.858, 14.312], [3.495, 8.264, 14.438], [-1.712, 5.848, 14.506], [-4.462, 4.869, 14.657], [-5.068, 11.836, 15.974], [-0.086, 3.358, 15.953], [-1.341, 8.623, 16.131], [-2.802, 13.719, 16.209], [1.657, 9.248, 16.609], [-3.646, 6.717, 16.711], [1.559, 6.436, 16.868], [-4.973, 9.203, 17.023], [-3.673, 3.882, 17.184], [-2.602, 11.09, 18.476], [-0.004, 0.618, 18.383], [-1.265, 5.898, 18.435], [-4.133, 13.473, 18.795], [-1.41, 3.089, 18.836], [-2.718, 8.322, 18.879], [1.5, 3.754, 19.088], [0.247, 8.977, 19.226], [-5.01, 6.371, 19.255], [-4.826, 9.294, 20.77], [1.711, 6.642, 20.718], [-3.47, 4.063, 20.864], [-0.518, 4.735, 21.108], [-1.733, 9.995, 21.142], [-7.101, 7.348, 21.062], [-0.7, 1.933, 21.511], [-1.941, 7.178, 21.549], [-3.266, 12.37, 21.501], [1.728, 3.879, 22.919], [0.453, 9.2, 23.112], [-4.858, 6.525, 22.905], [0.32, 6.359, 23.416], [-0.855, 11.625, 23.704], [-6.389, 8.915, 23.414], [-1.986, 4.565, 23.975], [-3.146, 9.586, 23.732], [3.246, 6.982, 23.729]]}, "structure_relaxed_in_r2scan": {"lattice_angstrom": [[3.921, 7.841, 0.0], [-7.841, 7.841, 0.0], [2.014, -2.117, 40.489]], "species": ["Pb", "Pb", "Pb", "Pd", "Pd", "Pb", "Pb", "Pd", "Pb", "Pb", "Pb", "Pd", "Pd", "Pb", "Pb", "Pb", "Pd", "Pd", "Pd", "Ge", "Ge", "Ge", "Ge", "Ge", "Ge", "Si", "Si", "Si", "Si", "Si", "Si", "Ge", "Ge", "Ge", "Ge", "Ge", "Ge", "Si", "Si", "Si", "Si", "Si", "Si", "Ge", "Ge", "Ge", "Ge", "Ge", "Ge", "Si", "Si", "Si", "Si", "Si", "Si", "Ge", "Ge", "Ge", "Ge", "Ge", "Ge", "Si", "Si", "Si", "Si", "Si", "Si", "Ge", "Ge", "Ge", "Ge", "Ge", "Ge", "Si", "Si", "Si", "Si", "Si", "Si", "Ge", "Ge", "Ge", "Ge", "Ge", "Ge", "Si", "Si", "Si", "Si", "Si", "Si", "Ge", "Ge", "Ge", "Ge", "Ge", "Ge", "Si", "Si", "Si", "Si", "Si", "Si", "Ge", "Ge", "Ge", "Ge", "Ge", "Ge", "Si", "Si", "Si", "Si", "Si", "Si", "Ge", "Ge", "Ge", "Ge", "Ge", "Pd", "Pd", "Ge", "Pd", "Pb", "Pd", "Pb", "Pb", "Pb", "Pb", "Pb", "Pd", "Pd", "Pb", "Pb", "Pb", "Pd", "Pd", "Pb", "Pb", "Pb", "Pb", "Pb", "Pb", "Pd", "Pd", "Pd", "Pb", "Pb", "Pb", "Pb", "Pb", "Pb", "Pd", "Pd", "Pd", "Pb", "Pb", "Pb", "Pb", "Pb", "Pb", "Pd", "Pd", "Pd", "Pb", "Pb", "Pb"], "cartesian_positions_angstrom": [[2.713, 6.713, -15.199], [-2.504, 4.244, -15.164], [-3.585, 9.556, -15.045], [0.495, 4.752, -15.022], [-0.758, 10.125, -14.719], [0.532, 2.006, -14.557], [-1.072, 7.218, -14.482], [-5.624, 7.617, -14.224], [-1.954, 12.632, -14.021], [1.486, 9.188, -13.25], [-4.997, 11.899, -12.966], [1.174, 6.302, -12.77], [-3.71, 3.801, -12.316], [-3.567, 7.744, -12.224], [-0.774, 4.17, -12.254], [-3.632, 15.04, -12.135], [-5.73, 9.476, -11.66], [-0.766, 8.275, -11.86], [1.92, 8.087, -10.632], [-3.9, 5.499, -10.534], [-0.089, 2.035, -10.462], [0.006, 6.301, -10.467], [-3.905, 10.434, -10.264], [-0.029, 10.138, -10.38], [-3.879, 12.997, -10.204], [-1.957, 9.86, -9.004], [-5.915, 9.813, -9.058], [-1.975, 5.908, -9.105], [1.958, 5.875, -9.057], [-1.869, 13.593, -9.028], [-2.006, 2.059, -8.962], [-5.863, 7.806, -7.715], [-1.996, 7.85, -7.677], [1.886, 3.928, -7.617], [1.98, 7.857, -7.625], [-1.937, 11.743, -7.527], [-1.923, 4.016, -7.601], [0.038, -0.003, -6.263], [-0.009, 3.927, -6.199], [-0.021, 7.837, -6.271], [-3.888, 3.923, -6.211], [-3.936, 7.84, -6.262], [-3.954, 11.764, -6.241], [0.0, 1.96, -4.852], [0.0, 5.881, -4.852], [0.0, 9.802, -4.852], [-3.921, 5.881, -4.852], [-3.921, 9.802, -4.852], [-3.921, 13.722, -4.852], [-1.96, 13.722, -3.465], [-5.881, 9.802, -3.465], [1.96, 5.881, -3.465], [1.96, 9.802, -3.465], [-1.96, 5.881, -3.465], [-1.96, 9.802, -3.465], [-5.881, 7.841, -2.079], [1.96, 3.921, -2.079], [1.96, 7.841, -2.079], [-1.96, 3.921, -2.079], [-1.96, 7.841, -2.079], [-1.96, 11.762, -2.079], [-3.921, 3.921, -0.693], [-3.921, 7.841, -0.693], [-3.921, 11.762, -0.693], [0.0, 0.0, -0.693], [0.0, 3.921, -0.693], [0.0, 7.841, -0.693], [-3.921, 5.881, 0.693], [-3.921, 9.802, 0.693], [-3.921, 13.722, 0.693], [0.0, 1.96, 0.693], [0.0, 5.881, 0.693], [0.0, 9.802, 0.693], [1.96, 9.802, 2.079], [-1.96, 5.881, 2.079], [-1.96, 9.802, 2.079], [-5.881, 5.881, 2.079], [-5.881, 9.802, 2.079], [1.96, 5.881, 2.079], [-1.96, 3.921, 3.465], [-1.96, 7.841, 3.465], [-1.96, 11.762, 3.465], [-5.881, 7.841, 3.465], [1.96, 3.921, 3.465], [1.96, 7.841, 3.465], [0.0, 0.0, 4.852], [0.0, 3.921, 4.852], [0.0, 7.841, 4.852], [-3.921, 3.921, 4.852], [-3.921, 7.841, 4.852], [-3.921, 11.762, 4.852], [0.006, 1.952, 6.258], [-0.023, 5.88, 6.239], [0.004, 9.797, 6.224], [-3.916, 5.884, 6.241], [-3.924, 9.806, 6.25], [-3.912, 13.72, 6.233], [-1.944, 9.82, 7.612], [1.954, 5.87, 7.588], [-5.874, 5.892, 7.627], [-1.972, 5.874, 7.656], [1.942, 9.794, 7.628], [-5.876, 9.777, 7.666], [-1.925, 7.873, 9.004], [1.874, 3.935, 8.996], [-1.945, 11.777, 9.004], [2.016, 7.814, 8.985], [-2.062, 3.892, 9.05], [-5.764, 7.812, 9.083], [-3.968, 11.831, 10.289], [0.071, 7.79, 10.414], [-0.094, 3.932, 10.416], [-7.789, 7.874, 10.414], [-0.078, 11.883, 10.548], [-3.781, 7.81, 10.55], [-0.397, 9.783, 11.687], [-4.279, 9.93, 11.707], [-3.847, 13.724, 11.736], [-0.597, 5.892, 11.734], [0.182, 2.005, 11.821], [1.912, 8.632, 12.06], [-3.267, 5.952, 11.948], [-1.617, 13.077, 12.51], [-2.363, 8.598, 12.645], [1.858, 5.163, 13.429], [-5.964, 10.149, 13.542], [0.995, 10.465, 14.056], [-4.651, 7.679, 14.097], [-2.836, 10.88, 14.335], [3.476, 8.206, 14.474], [-1.665, 5.835, 14.514], [-4.439, 4.93, 14.692], [-5.043, 11.86, 15.91], [-0.046, 3.287, 15.93], [-1.316, 8.608, 16.097], [-2.791, 13.727, 16.192], [1.623, 9.252, 16.562], [-3.585, 6.719, 16.762], [1.522, 6.427, 16.813], [-4.921, 9.22, 16.962], [-3.664, 3.886, 17.163], [-2.622, 11.108, 18.452], [0.014, 0.63, 18.309], [-1.262, 5.907, 18.444], [-4.168, 13.488, 18.739], [-1.412, 3.079, 18.794], [-2.683, 8.348, 18.918], [1.49, 3.771, 19.074], [0.254, 8.995, 19.207], [-4.998, 6.401, 19.263], [-4.835, 9.305, 20.77], [1.709, 6.659, 20.707], [-3.473, 4.065, 20.862], [-0.521, 4.738, 21.087], [-1.702, 10.021, 21.17], [-7.134, 7.337, 20.999], [-0.725, 1.924, 21.467], [-1.936, 7.19, 21.579], [-3.269, 12.366, 21.47], [1.716, 3.856, 22.913], [0.482, 9.199, 23.147], [-4.876, 6.507, 22.915], [0.296, 6.351, 23.418], [-0.863, 11.584, 23.819], [-6.446, 8.871, 23.376], [-2.012, 4.554, 23.959], [-3.14, 9.597, 23.72], [3.193, 6.974, 23.726]]}}], "notes_on_the_results": {"notes": ["the search could add or remove atoms at the chemical potentials given, as if from a reservoir, and the interface energy includes what that gained; had the two crystals been their only source, with pure elements left over, the same cells would give 0.72 J/m², or less if those elements reacted in turn"]}, "run_times": ["structure search with the learned potential PET-MAD, 3 runs (150 to 178 atoms): 650 to 934 s each on 16 vCPUs (AMD EPYC, Intel Xeon).", "r²SCAN relaxation in our DFT code, 3 runs (150 to 178 atoms): 277 to 455 s each on 16 vCPUs (Intel Xeon).", "r²SCAN single point in our DFT code (178 atoms): 830 s on 60 vCPUs (Intel Xeon).", "r²SCAN single point in our DFT code (150 atoms): 217 s on 16 vCPUs (AMD EPYC).", "r²SCAN single point in our DFT code (168 atoms): 208 s on 60 vCPUs (AMD EPYC)."]}